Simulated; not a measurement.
{"formula": "Mo2Ni3Ir4", "space_group": "C2/m", "property": "orbital make-up of the electronic states", "method": {"name": "r²SCAN, with Löwdin's projections of the states", "program": "our DFT code", "known_error": "In our tests on 61 crystals, our DFT code and VASP agreed within 0.05 eV on a centre and 1 point on a share nine times in ten, but another choice of orbitals often changes a share by 10 to 60% of itself, and typically moves a centre by 0.1 eV, or by 0.3 for an early metal's d and 0.7 for a metal's p."}, "notes": ["Our DFT code projects the states on free atoms' orbitals, made orthogonal by Löwdin's method, and our own script averages over energy, so counts and shares are approximate.", "A shell's centre is the mean energy of the middle 80% of its filled states, over all its element's atoms, and its marks are the means around their 10% and 90% points. Its count includes its share of the bonds, so a formally empty shell has one too.", "Energies are from the Fermi level, and states are counted down to −12 eV, or −17 for Mo 4d. A shell may have gaps between its marks, so its centre is a mean and needn't be a level. Weight in a distant band can pull a mark far out, and the centre too.", "Densities of states are of both spins, and are converged to about 5%, except beside narrow peaks and in dips. Those at the Fermi level are averaged over about 0.1 eV, so beside a steep edge they take in its tail.", "The rest of the states lies in shells that aren't named, such as most elements' outer s, or in no orbital, as between the atoms. Most metals' empty p shells aren't projected on, so their neighbours' counts and shares take in part of that weight.", "These states are calculated without spin–orbit coupling, which would split Ir 5d."], "caution": "The crystal's structure or ground state is in some doubt; see the notes after the results.", "structure": {"cell": {"a": 8.41, "b": 3.779, "c": 7.893, "beta": 107.45}, "sites": [["Mo", "4i", 0.3305, 0, 0.7747], ["Ni", "2a", 0, 0, 0], ["Ni", "4i", 0.3316, 0, 0.4466], ["Ir", "4i", 0.0054, 0, 0.3388], ["Ir", "4i", 0.3393, 0, 0.1123]], "relaxed_in": "r²SCAN", "starting_structure": "a calculated one from the Alexandria database"}, "values": {"filled_shells": {"Mo 4d": {"electrons_per_atom": 5.2, "centre_eV": -3.44, "lower_mark_eV": -6.1, "upper_mark_eV": -0.8}, "Ni 3d": {"electrons_per_atom": 8.8, "centre_eV": -1.97, "lower_mark_eV": -4.1, "upper_mark_eV": -0.6}, "Ir 5d": {"electrons_per_atom": 7.9, "centre_eV": -3.68, "lower_mark_eV": -6.0, "upper_mark_eV": -0.9}}, "states_at_the_fermi_level_per_eV_per_atom": 0.97, "mean_states_per_eV_per_atom_in_ranges_from_the_fermi_level": {"−1.5 to 0 eV": 1.32, "−0.3 to 0 eV": 1.1, "0 to 0.3 eV": 0.82, "0 to 1.5 eV": 0.76}, "shares_at_the_fermi_level_percent": {"Ir 5d": 38, "Ni 3d": 38, "Mo 4d": 15, "the rest": 8}, "states_at_the_fermi_level_per_eV_per_atom_of_its_element": {"Mo 4d": 0.67, "Ni 3d": 1.11, "Ir 5d": 0.84}}, "ground_state": {"method": "r²SCAN", "program": "our DFT code", "energy_above_hull_meV_per_atom": 67, "magnetic_order": "ferromagnetic", "kind_of_order_is_decided_in_this_method": false}, "notes_on_the_results": {"notes": ["Within 1.5 eV of the Fermi level the density of states, per eV and atom and averaged over about 0.1 eV, is highest (1.74) at −1.30 eV. Within 1.5 eV of the Fermi level it is lowest (0.52) at +0.45 eV.", "The remaining notes are on the crystal's structure and ground state.", "DFT often gives a metal weak moments that the real one lacks, so this one's may not be real.", "The moments vanish in a run with spin–orbit coupling, so the magnetic order that is given may exist only without it."]}, "run_times": {"this_property": ["Our DFT code, r²SCAN single point with density of states, 2 runs (9 atoms, 3,249-point k-mesh for the density of states, spin-polarised): 2.3 min (500 k-points) and 4.8 min (1,792 k-points) on 16 vCPUs (AMD EPYC)."]}}